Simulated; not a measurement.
{"formula": "Ru2FeSi", "space_group": "P4/mmm", "property": "Mössbauer parameters", "of": {"nucleus": "99Ru"}, "method": {"name": "r²SCAN", "program": "dft", "known_error": "In our tests its isomer shifts missed 11 measured ones by 0.06 mm/s on average, of a range of 1.9."}, "notes": ["The parameters are for atoms at rest. Velocities are for the γ ray of 89.4 keV. The coupling is eQVzz, for the excited level's tabulated quadrupole moment Q of +231 mb (Stone, IAEA, INDC(NDS)-0833, 2021).", "The hyperfine field rests on the calculated magnetic order, leaves out its orbital and dipolar parts, which can be as large, and isn't given as a value. In our tests on two oxides, with parallel spins, it was 0.9 and 2.9 times the measured one.", "The isomer shift is against Ru metal, from the density at the nucleus by a straight line that is fitted to the measured shifts of 11 sites. Four of those are complex ions, which we calculated in salts of our own choice. We haven't compared this nucleus's calculated couplings with measured ones.", "The gradients are those of the magnetic state, whose order, uneven filling of the orbitals or slight distortion can give a site a gradient or an asymmetry that the structure's symmetry forbids.", "The remaining notes are on the crystal's structure and ground state.", "r²SCAN puts the magnetic metals Cr, Fe and Co too low in energy beside many of their compounds, so one that has been made can seem unstable, most of all where that element is among its competing phases.", "r²SCAN can give a metal moments that are too large, or that the real one lacks, and can choose the wrong order."], "values": {"sites": {"Ru": {"isomer_shift_mm_per_s": -0.34, "quadrupole_coupling_mm_per_s": 0.0, "Vzz_1e21_V_per_m2": 0.045, "asymmetry": 0, "Vzz_axis": "along c (towards a neighbouring Ru)", "contact_hyperfine_field_T": null}}}, "structure": {"cell": {"a": 2.947, "c": 5.865}, "sites": [["Ru", "2g", 0, 0, 0.2628], ["Fe", "1c", 0.5, 0.5, 0], ["Si", "1d", 0.5, 0.5, 0.5]], "relaxed_in": "r²SCAN", "starting_structure": "a calculated one from the Open Quantum Materials Database"}, "ground_state": {"method": "r²SCAN", "program": "dft", "energy_above_hull_meV_per_atom": 71, "magnetic_order": "antiferromagnetic"}, "notes_on_the_results": {"notes": ["At Ru the calculation gives a contact hyperfine field of size 31.8 T.", "By Löwdin's projections, Ru's d orbitals hold 7.56 electrons, and dxy + dx²−y² − (dxz + dyz)/2 − dz² is +0.02, with z along the axis of Vzz. These counts move charge from anions to cations, so they compare only between sites with like neighbours, and to about 0.03 electron. A positive imbalance makes Vzz more positive, but uneven p orbitals, which aren't counted, often outweigh it.", "The remaining notes are on the crystal's structure and ground state.", "The crystal lies 71 meV per atom above another structure of this formula, one from the Materials Project in space group Fm-3m."]}, "run_times": {"this_property": ["r²SCAN single point with electric field gradients, 2 runs (8 atoms, spin-polarised): 19 s (1,800 k-points) and 42 s (3,920 k-points) on 16 vCPUs (Intel Xeon).", "r²SCAN single point (8 atoms, 864 k-points, spin-polarised): 61 s on 4 vCPUs (Intel Xeon).", "Together these used 20 vCPU-minutes."]}}